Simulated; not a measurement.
{"formula": "AuNbSe2", "space_group": "P6_3/mmc", "property": "optical response and colour of a metal", "method": {"name": "r²SCAN", "program": "dft", "known_error": "In our tests on 21 metals, its reflectance near 633 nm missed the measured one by 4 percentage points in the median, but by 19 to 28 in copper, TiN and AuAl₂, and in an earlier test by 38 in VN."}, "notes": ["The spectrum is that of independent particles, without local fields or spin–orbit coupling. The free electrons' damping isn't calculated, but taken as 0.1 eV. The transitions between bands are smeared by 0.1 eV, and their lifetimes, which would smooth peaks and dips, are left out.", "A reflectance is a flat surface's at normal incidence, and the colour is that of its mirror reflection in daylight. They and ε are means over polarisations. The film is free-standing and has that mean ε, and the sunlight is AM1.5G. The sphere is far smaller than the wavelength, and a value for a range is a mean over photon energy. The dip is the lowest clear local minimum from 390 to 750 nm, and its place is only rough.", "r²SCAN puts the filled d bands of Au too high, so any transitions from them begin too low, in a true metal by some tenths of an eV."], "caution": "Some of these results are doubtful; see the notes after them.", "values": {"unscreened_plasma_energy_of_free_electrons_eV": null, "polarisation_of_plasmon_and_onset": "none, as they are those of the mean ε", "lowest_plasmon_eV": null, "interband_onset_eV": 0.61, "reflectance_percent": {"450 nm": 37, "550 nm": 33, "633 nm": 36, "650 nm": 37}, "permittivity_at_633_nm": {"ε1": 8.6, "ε2": 9.8}, "dip_in_reflectance": {"wavelength_nm": 510, "reflectance_percent": 31}, "interband_ε2": {"0.5 eV": 0.07, "0.75 eV": 5.2, "1 eV": 9.8, "1.25 eV": 10, "1.5 eV": 13, "2 eV": 9.5, "3 eV": 11, "5 eV": 12}, "colour_CIELAB": {"L*": 64, "a*": 6, "b*": -4, "C*": 7}, "sunlight_absorbed_by_an_opaque_piece_percent": 61, "daylight_through_a_10_nm_film_percent": 44, "width_of_hyperbolic_range_eV": 0.0, "absorption_of_a_small_sphere_in_water_um2_per_um3": {"400 to 700 nm": 8.1, "700 to 1350 nm": 3.7}, "mean_interband_ε2_from_800_to_2500_nm": 8.2}, "structure": {"cell": {"a": 3.486, "c": 16.28}, "sites": [["Au", "2a", 0, 0, 0], ["Nb", "2c", "1/3", "2/3", 0.25], ["Se", "4e", 0, 0, 0.1499]], "relaxed_in": "r²SCAN", "starting_structure": "a calculated one from the Alexandria database"}, "ground_state": {"method": "r²SCAN", "program": "dft", "energy_above_hull_meV_per_atom": 64, "magnetic_order": "none"}, "notes_on_the_results": {"notes": ["In this method it is a semimetal, whose few free carriers depend on how the Fermi level is smeared. Their plasma energy comes out about 0.9 eV (1.0 across c and 0.9 along c), which is too rough to count as a value, and the plasmon gets none either.", "Up to 8 eV, the mean ε₂ of the transitions between bands has local peaks of 14 at 1.6 eV, 14 at 3.4 eV and 17 at 4.3 eV. It first reaches 1 at 0.61 eV.", "At 633 nm, depending on the polarisation, it reflects 33% across c and 42% along c, a contrast of 8 points by the unrounded values.", "Between 0.5 and 5 eV, a small sphere of it in water absorbs with its most prominent peak at 3.92 eV, where its cross-section for each volume is 24 μm² per μm³ and ε is 3.4 + 8.3i for the polarisation that absorbs most. By 5 eV that cross-section has risen further, to 47. The sphere's plasmon needs ε₁ near −3.5 and a small ε₂.", "From 4.58 eV to 5.42 eV, ε₁ is negative for one polarisation and positive for another, and that is the widest of several such stretches. But to count as hyperbolic it has to be larger in size than ε₂ in both, and no such range is 0.05 eV wide. Within that stretch it comes nearest at 5.09 eV, where ε is −1.9 + 7.7i across c and 3.6 + 15i along c.", "The remaining notes are on the crystal's structure and ground state.", "The ground state's bands, in r²SCAN, touch or overlap only slightly, and that functional can close a real gap."]}, "run_times": {"this_property": ["r²SCAN single point with independent-particle optics (8 atoms, 441 k-points, 124 bands, k·p interpolation between the k-points): 41 s on 4 vCPUs (AMD EPYC)."]}}